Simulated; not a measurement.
{"formula": "CaLa3Sn2", "space_group": "Ibam", "property": "Bader charges", "method": {"name": "r²SCAN, with Bader's analysis of the density", "program": "our DFT code", "known_error": "In our tests on over 100 crystals, our DFT code's and VASP's mean charges of an element differed by 0.01 e in the median, and by about 0.3 e at most, in perchlorates, where our DFT code's match a calculation with all the electrons."}, "notes": ["Sites are numbered by element in the order of the structure's list, and are given only where an element's atoms differ by 0.05 e or more.", "A Bader charge is not an oxidation state: in a salt it's usually smaller, and in an alloy it also counts how the atoms share the space.", "Our own script averages the atoms' charges, and gives any maximum of the density on a bond between two like atoms of a non-metal or metalloid to those atoms.", "Electrons between the atoms, as in an electride, count as an atom's unless the density has a maximum there.", "The values leave out spin–orbit coupling.", "The remaining notes are on the crystal's structure and ground state.", "r²SCAN can give a metal moments that are too large, or that the real one lacks, and can choose the wrong order."], "values": {"mean_charges_e": {"Ca": 1.2, "La": 1.03, "Sn": -2.15}, "charges_of_unlike_sites_e": {"La1": 0.63, "La2": 1.24}, "mean_basin_volumes_Å3": {"Ca": 16.5, "La": 30.3, "Sn": 48.3}}, "structure": {"cell": {"a": 6.824, "b": 17.801, "c": 6.723}, "sites": [["Ca", "4a", 0, 0, 0.25], ["La", "4b", 0.5, 0, 0.25], ["La", "8j", 0.2493, 0.3194, 0], ["Sn", "8j", 0.2462, 0.132, 0]], "relaxed_in": "r²SCAN", "starting_structure": "a calculated one from the Alexandria database"}, "ground_state": {"method": "r²SCAN", "program": "our DFT code", "energy_above_hull_meV_per_atom": 18, "magnetic_order": "ferromagnetic"}, "run_times": {"this_property": ["Our DFT code, r²SCAN single point with Bader charges (12 atoms, 240 k-points, spin-polarised): 27 s on 16 vCPUs (AMD EPYC)."]}}